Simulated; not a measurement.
{"material": "amorphous Si₇₀P₃₀ oxide", "family": "silicate glasses and oxynitrides", "design": {"base": "Si", "second": "P", "second_percent": 30, "third": null, "third_percent": 0, "fourth": null, "fourth_percent": 0, "nitrogen": 0}, "nominal_atomic_percent": {"O": 68.25, "P": 9.52, "Si": 22.22}, "method": "One cell of this glass, which learned potentials quenched from the melt and DFT then relaxed. One cell's values scatter about the glass's. Springs kept the hot anions from pairing. So fast a quench leaves more disorder than a real glass has, and the composition may really crystallise or unmix. VASP then calculated the cells in r²SCAN+rVV10 at one k-point, without spin. A cell counts as relaxed if no force is over 0.15 eV/Å. A learned potential proposes how the ions follow a strain or a field, and directions in which it slides are pinned. That can leave one cell's modulus a fifth too high. The moduli are Voigt's averages, an upper bound. Neighbours are counted within 1.32 times the cation's usual distance to its three nearest anions, and their means are over the cations. The mean bond length averages each kind of bond's median. The formation energy is from the elements' crystals and molecules, whose runs had their own cutoff and k-meshes, with no correction. The electrons' responses are plain r²SCAN's. The spectrum is of independent electrons on a finer mesh, with the empty bands raised by HSE06's shift. Tauc's line is fitted where α is 30,000 to 200,000 per cm, and no gap is given where it ends well below the cells' lowest transitions. The index is at 633 nm, from ε∞ in a finite field, with that spectrum's dispersion.", "check_against_measurements": {"summary": "Against measurements on dense films and bulk glasses of oxides and oxynitrides, this method's mean error, and its root-mean-square error in a change, were: density 1% low and 5% (45 cases); Young's modulus 18% low and 21% (29 cases); index 1% high and 3% (34 cases); dielectric constant κ 3% low and 37% (76 cases); Tauc gap 13% low and 23% (31 cases, and 1 with no value). Over amorphous materials of all sorts, they were 1% high and 2% for 50 bond lengths, and 1% high and 13% for 53 coordination numbers. No formation energy or thermal conductivity was compared.", "properties": {"density": {"bar": "met", "least_change_taken_as_resolved": "12%"}, "Young's modulus": {"bar": "missed, with an error in a change of 21% (23% among films), against a bar of 11% and 64% for predicting no change", "least_change_taken_as_resolved": "26%"}, "refractive index": {"bar": "missed, with an error in a change of 4.1% among films, against a bar of 3.5% and 19% for predicting no change", "least_change_taken_as_resolved": "7%"}, "dielectric constant κ": {"bar": "missed, with an error in a change of 37% (45% among films), against a bar of 15% and 90% for predicting no change", "least_change_taken_as_resolved": "57%"}, "Tauc gap": {"bar": "missed, with an error in a change of 23%, against a bar of 9% and 39% for predicting no change", "least_change_taken_as_resolved": "26%"}, "mean bond length": {"bar": "missed, with an error in a change of 2.7% among films, against a bar of 2% and 22% for predicting no change", "least_change_taken_as_resolved": "4%"}, "mean coordination number": {"bar": "missed, with an error in a change of 13% (15% among films), against a bar of 10% and 69% for predicting no change", "least_change_taken_as_resolved": "17%"}}}, "atoms_in_the_cell": {"O": 71, "P": 10, "Si": 23}, "density_g_per_cm3": 2.425, "mean_coordination": 4.061, "mean_bond_length_angstrom": 1.602, "formation_energy_ev_per_atom": -2.702, "failures": ["It gave no elastic constants. They came out unstable, which this method's noise can cause."], "structure_from_the_learned_potential": {"cubic_cell_side_angstrom": 11.282, "positions_angstrom": {"O": [[2.655, 0.696, 10.399], [9.967, 1.156, 4.676], [1.53, 9.724, 10.27], [3.284, 7.166, 4.595], [5.16, 0.826, 9.97], [2.183, 7.165, 9.168], [9.014, 7.641, 10.119], [3.691, 2.737, 9.012], [9.287, 7.31, 7.644], [6.271, 11.06, 7.191], [11.131, 8.272, 9.107], [7.482, 1.235, 5.403], [6.99, 1.265, 0.474], [11.032, 10.621, 6.529], [6.682, 9.154, 9.469], [0.862, 5.31, 4.249], [9.597, 4.437, 7.785], [1.662, 9.057, 3.628], [5.375, 6.223, 3.485], [1.612, 10.666, 1.428], [4.737, 9.017, 7.91], [2.765, 5.652, 11.09], [7.522, 5.462, 6.417], [9.866, 5.146, 3.077], [8.844, 0.384, 7.538], [0.415, 5.326, 1.246], [8.394, 2.476, 3.154], [10.656, 1.877, 7.008], [10.602, 5.886, 9.385], [6.236, 7.077, 8.108], [9.243, 0.832, 1.413], [6.746, 7.851, 5.611], [7.287, 8.064, 0.602], [9.939, 5.836, 5.45], [2.597, 7.217, 2.043], [10.814, 7.36, 3.684], [2.819, 2.5, 3.18], [10.895, 3.048, 9.537], [3.607, 4.657, 4.451], [1.013, 7.44, 0.18], [4.905, 3.301, 2.759], [3.779, 0.17, 7.962], [8.981, 5.824, 0.71], [9.723, 3.466, 1.034], [4.951, 6.039, 6.027], [1.155, 0.297, 3.857], [4.433, 1.19, 1.246], [10.884, 0.342, 8.855], [4.289, 10.187, 5.653], [9.039, 1.399, 10.318], [1.375, 4.754, 9.267], [8.248, 9.968, 5.768], [8.205, 10.44, 11.133], [9.765, 8.166, 1.366], [1.839, 1.745, 7.463], [4.635, 0.574, 3.727], [10.675, 9.924, 2.9], [0.604, 3.991, 7.15], [6.389, 9.944, 4.017], [11.108, 2.251, 2.746], [5.314, 3.952, 10.519], [5.697, 3.862, 7.932], [8.485, 8.476, 3.628], [4.77, 7.714, 10.124], [4.105, 9.238, 3.135], [3.788, 5.235, 8.843], [5.718, 10.275, 0.486], [0.233, 0.86, 11.147], [0.921, 2.521, 5.201], [8.873, 3.488, 5.482], [2.79, 4.761, 2.025]], "P": [[5.523, 8.171, 8.961], [10.412, 0.341, 7.371], [2.528, 5.684, 9.573], [4.837, 3.878, 9.126], [9.963, 7.237, 8.933], [8.361, 0.649, 0.174], [4.412, 6.075, 4.573], [3.468, 3.955, 3.046], [10.797, 5.854, 4.16], [0.832, 2.527, 6.761]], "Si": [[6.424, 6.582, 6.557], [8.643, 2.121, 4.725], [10.672, 1.535, 9.948], [2.925, 8.128, 3.301], [1.514, 11.1, 11.131], [4.761, 10.481, 7.169], [7.472, 8.993, 4.755], [3.715, 1.15, 9.248], [9.926, 8.498, 2.933], [1.177, 8.167, 10.059], [5.487, 0.586, 0.211], [4.261, 1.752, 2.735], [7.674, 0.015, 6.457], [9.624, 2.295, 2.125], [4.827, 10.286, 4.128], [0.182, 1.525, 4.154], [1.805, 6.202, 1.04], [8.753, 7.375, 0.409], [0.972, 10.303, 2.896], [6.868, 9.381, 11.074], [10.147, 4.985, 1.46], [11.062, 4.427, 8.607], [8.991, 4.832, 6.368]]}}, "structure_relaxed_by_dft": {"cubic_cell_side_angstrom": 11.272, "positions_angstrom": {"O": [[2.537, 0.829, 10.262], [9.971, 1.117, 4.738], [1.569, 9.756, 10.289], [3.345, 7.161, 4.58], [5.02, 0.821, 9.846], [2.178, 7.179, 9.183], [8.975, 7.609, 10.11], [3.795, 2.759, 8.672], [9.353, 7.31, 7.65], [6.22, 11.075, 7.211], [11.108, 8.301, 9.193], [7.495, 1.257, 5.479], [6.892, 1.277, 0.393], [10.994, 10.568, 6.635], [6.676, 9.148, 9.415], [0.873, 5.249, 4.226], [9.621, 4.485, 7.806], [1.745, 9.063, 3.59], [5.391, 6.174, 3.437], [1.702, 10.735, 1.419], [4.732, 8.992, 7.847], [2.766, 5.653, 11.088], [7.566, 5.472, 6.37], [9.857, 5.155, 3.079], [8.807, 0.356, 7.62], [0.383, 5.334, 1.216], [8.39, 2.471, 3.22], [10.623, 1.834, 7.075], [10.632, 5.905, 9.425], [6.244, 7.085, 8.057], [9.128, 0.845, 1.441], [6.724, 7.832, 5.556], [7.237, 8.074, 0.584], [9.987, 5.851, 5.44], [2.653, 7.167, 2.05], [10.878, 7.336, 3.644], [2.794, 2.479, 3.164], [10.884, 3.068, 9.585], [3.608, 4.641, 4.4], [1.05, 7.465, 0.232], [4.857, 3.298, 2.662], [3.676, 0.122, 7.845], [8.925, 5.8, 0.716], [9.713, 3.441, 1.067], [4.983, 5.971, 5.98], [1.18, 0.272, 3.877], [4.327, 1.178, 1.154], [10.835, 0.336, 8.945], [4.341, 10.168, 5.567], [8.997, 1.442, 10.349], [1.408, 4.761, 9.249], [8.205, 9.954, 5.834], [8.153, 10.456, 11.115], [9.719, 8.135, 1.365], [1.763, 1.697, 7.653], [4.688, 0.572, 3.622], [10.742, 9.897, 2.821], [0.607, 3.936, 7.183], [6.464, 9.955, 3.964], [11.083, 2.212, 2.801], [5.022, 3.76, 10.615], [5.893, 4.083, 8.163], [8.573, 8.486, 3.687], [4.768, 7.716, 10.064], [4.19, 9.205, 3.07], [3.805, 5.262, 8.86], [5.642, 10.287, 0.39], [0.196, 0.88, 11.221], [0.972, 2.4, 5.308], [8.966, 3.484, 5.519], [2.707, 4.727, 2.012]], "P": [[5.524, 8.168, 8.903], [10.37, 0.302, 7.464], [2.542, 5.702, 9.579], [4.837, 3.891, 9.162], [9.976, 7.244, 8.964], [8.281, 0.674, 0.178], [4.437, 6.041, 4.531], [3.432, 3.935, 3.005], [10.82, 5.841, 4.139], [0.81, 2.463, 6.856]], "Si": [[6.437, 6.56, 6.521], [8.667, 2.116, 4.786], [10.635, 1.561, 10.014], [2.996, 8.117, 3.271], [1.523, 11.163, 11.108], [4.728, 10.457, 7.11], [7.501, 8.991, 4.76], [3.591, 1.202, 9.058], [9.972, 8.483, 2.914], [1.197, 8.196, 10.098], [5.382, 0.607, 0.091], [4.226, 1.739, 2.649], [7.646, 0.019, 6.518], [9.597, 2.281, 2.167], [4.894, 10.279, 4.049], [0.195, 1.481, 4.204], [1.812, 6.172, 1.064], [8.694, 7.354, 0.41], [1.041, 10.304, 2.859], [6.821, 9.388, 11.03], [10.11, 4.977, 1.457], [11.074, 4.44, 8.645], [9.041, 4.855, 6.371]]}}, "run_times": ["melt and quench on the learned potential PET-MAD-S 1.6 (with VASP's single points, to correct its pressure), 6 runs (101 to 104 atoms): 3,618 to 8,738 s each on 4 vCPUs (AMD EPYC, Intel Xeon).", "r²SCAN+rVV10 relaxation in VASP, 6 runs (101 to 104 atoms): 290 to 965 s each on 16 vCPUs (AMD EPYC, Intel Xeon).", "r²SCAN response to a field in VASP, 4 runs (101 to 104 atoms): 1,064 to 1,726 s each on 16 vCPUs (AMD EPYC, Intel Xeon).", "r²SCAN response to a field in VASP (again, by damped steps, as the Born charges had missed their sum rule), 2 runs (101 to 104 atoms): 2,290 to 2,429 s each on 16 vCPUs (AMD EPYC).", "r²SCAN+rVV10 force constants in VASP, 4 runs (101 to 104 atoms): 451 to 688 s each on 16 vCPUs (AMD EPYC).", "r²SCAN+rVV10 elastic constants in VASP, 5 runs (101 to 104 atoms): 725 to 1,408 s each on 16 vCPUs (AMD EPYC, Intel Xeon).", "HSE06 levels in VASP, 4 runs (101 to 104 atoms): 146 to 244 s each on 16 vCPUs (AMD EPYC, Intel Xeon).", "r²SCAN optical spectrum in VASP, 4 runs (101 to 104 atoms): 413 to 1,390 s each on 16 vCPUs (AMD EPYC).", "r²SCAN+rVV10 elastic constants in VASP, with no result: 1,233 s on 16 vCPUs (AMD EPYC)."]}